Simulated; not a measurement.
{"formula": "C20H10La2O18", "space_group": "P-1", "property": "band gap", "method": {"name": "HSE06, without phonons or spin–orbit coupling, but for the values that name the coupling", "program": "dft", "known_error": "In our tests on 150 semiconductors to which it gave 1 to 4 eV, HSE06 missed the measured gap by 0.3 eV on average, and was up to about 1 eV too narrow in ionic ones."}, "notes": ["Coordinates of k are in the reciprocal axes of the conventional cell."], "values": {"band_gap_eV": 3.82, "gap_type": "direct", "valence_top_at": "zone-boundary point k = (0.5, 0, 0)", "conduction_bottom_at": "zone-boundary point k = (0.5, 0, 0)", "least_direct_gap_eV": 3.82, "band_gap_with_spin_orbit_eV": 3.82}, "structure": {"cell": {"a": 6.408, "b": 9.372, "c": 9.532, "alpha": 88.87, "beta": 75.1, "gamma": 76.92}, "sites": [["La", "2i", 0.1446, 0.0592, 0.2793], ["H", "2i", -0.0185, 0.5709, 0.7436], ["H", "2i", 0.2882, 0.0007, 0.7836], ["H", "2i", 0.198, 0.5651, 0.3783], ["H", "2i", 0.2785, 0.0719, 0.6365], ["H", "2i", 0.3127, 0.338, 0.9013], ["C", "2i", 0.1672, 0.6191, 0.8518], ["C", "2i", 0.293, 0.2804, 0.4228], ["C", "2i", 0.3306, 0.5369, 0.4322], ["C", "2i", 0.3379, 0.5593, 0.9295], ["C", "2i", 0.3433, 0.7946, 0.4148], ["C", "2i", 0.391, 0.8188, 0.9724], ["C", "2i", 0.3942, 0.4082, 0.9465], ["C", "2i", 0.4005, 0.3916, 0.4657], ["C", "2i", 0.4278, 0.6456, 0.4651], ["C", "2i", 0.444, 0.6535, 0.9833], ["O", "2i", 0.0853, 0.5206, 0.8014], ["O", "2i", 0.1086, 0.7516, 0.8356], ["O", "2i", 0.1463, 0.3215, 0.3534], ["O", "2i", 0.1477, 0.8648, 0.4789], ["O", "2i", 0.1902, 0.0331, 0.7209], ["O", "2i", 0.2332, 0.8915, 0.068], ["O", "2i", 0.3504, 0.1482, 0.4524], ["O", "2i", 0.4546, 0.8394, 0.3024], ["O", "2i", 0.4853, 0.1272, 0.1291]], "relaxed_in": "r²SCAN+rVV10", "starting_structure": "a measured one from the Crystallography Open Database"}, "ground_state": {"method": "r²SCAN+rVV10", "program": "dft", "energy_above_hull_meV_per_atom": 135, "band_gap_eV": 2.83, "magnetic_order": "none"}, "notes_on_the_results": {"notes": ["Spin–orbit coupling doesn't change the gap in r²SCAN on this structure, and so is taken not to change HSE06's."]}, "run_times": {"this_property": ["HSE06 single point with band energies (50 atoms, 24 k-points, bands at 5 k-points): 61 s on 32 vCPUs (AMD EPYC).", "r²SCAN single point, 2 runs (50 atoms): 10 s (24 k-points) and 25 s (90 k-points) on 16 vCPUs (AMD EPYC).", "r²SCAN single point with band energies, 2 runs (50 atoms, 24 k-points): 20 s (bands at 46 k-points) and 34 s (bands at 86 k-points) on 16 vCPUs (AMD EPYC).", "r²SCAN+SOC single point with band energies (50 atoms, 24 k-points, with a search for the band edges over many further k-points): 34 s on 16 vCPUs (AMD EPYC).", "Together these used 65 vCPU-minutes.", "Of these, the runs added for a study of the band edges with spin–orbit coupling (methods run: r²SCAN, r²SCAN+SOC) used 33 vCPU-minutes.", "A calculation may also rest on runs that weren't added for it."]}}